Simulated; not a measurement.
{"formula": "KEuSiS4", "space_group": "P2_1", "property": "magnetic order and moments", "units": {"net spin moment": "μB per formula unit", "spin moment of Eu": "μB"}, "notes": ["An atom's calculated moment is the spin within a sphere whose radius is about 0.4 of its shortest bond. That isn't what is measured: in an ionic crystal it leaves out part of the ion's spin, a tenth in one test. So no difference from a measured moment is worked out.", "The measured volume is a single paper's, mostly at room temperature, and other papers' can differ from it by 1 or 2%.", "A ground state's magnetic order is among collinear orders.", "A ground state's net spin moment is of the spins alone.", "A ground state's spin moment of Eu is of the spin within an atomic sphere.", "A hybrid's magnetic order is among a few collinear orders from r²SCAN's search.", "The starting structure is a measured one from the Crystallography Open Database, with 14 atoms in the primitive cell.", "Each ground state has the lowest of a few collinear magnetic orders, which needn't be the real crystal's.", "A method without structure_from relaxed the crystal itself. Its time sums all of its runs on this crystal, with any search of magnetic orders. A method with structure_from starts from that ground state, whose runs its time leaves out, and so does one with relaxed_again_from, which then relaxes the crystal by its own method. Runs on elements and free atoms, which many crystals share, are mostly left out too. Machines differ, so like runs' times can differ severalfold. K-points are counted before symmetry."], "notes_on_several_methods": [{"methods": ["LDA", "AM05", "BLYP", "PBE", "PBEsol", "revPBE", "RPBE", "BEEF-vdW", "optB86b-vdW", "optB88-vdW", "PBE+D3", "rev-vdW-DF2", "revPBE+D3", "rVV10", "vdW-DF-cx", "vdW-DF2", "vdW-DF3-opt2", "LAK", "r²SCAN", "r²SCAN+D3", "r²SCAN+D4", "r²SCAN+rVV10"], "note": "The ground state's runs didn't search the filling of the open d or f shell, so a state of lower energy, perhaps with a gap, may have been missed."}], "calculated": {"the local density approximation": [{"method": "LDA", "program": "our DFT code", "qualified_as": {"magnetic order": "undecided", "net spin moment": "in its own antiferromagnetic order"}, "values": {"magnetic order": "antiferromagnetic", "net spin moment": 0.0, "spin moment of Eu": 6.42}, "volume_above_measured_percent": -7.7, "vCPU_hours": 5.5, "longest_run": "Our DFT code, LDA single point with band energies (28 atoms, 140 k-points, bands at 131 k-points, spin-polarised): 3.1 min on 16 vCPUs (Intel Xeon)", "notes_on_the_results": {"notes": ["Its relaxed structure has space group P2_1/m."]}}], "GGAs": [{"method": "AM05", "program": "VASP 6.6.1", "qualified_as": {"magnetic order": "undecided"}, "values": {"magnetic order": "ferromagnetic", "net spin moment": 6.0, "spin moment of Eu": 6.36}, "volume_above_measured_percent": 4.0}, {"method": "BLYP", "program": "our DFT code", "qualified_as": {"magnetic order": "undecided"}, "values": {"magnetic order": "ferromagnetic", "net spin moment": 6.0, "spin moment of Eu": 6.41}, "volume_above_measured_percent": 16.5, "vCPU_hours": 4.8, "longest_run": "Our DFT code, BLYP single point (28 atoms, 120 k-points, spin-polarised): 3.2 min on 16 vCPUs (Intel Xeon)"}, {"method": "PBE", "program": "VASP 6.6.1", "qualified_as": {"magnetic order": "undecided"}, "values": {"magnetic order": "ferromagnetic", "net spin moment": 6.0, "spin moment of Eu": 6.37}, "volume_above_measured_percent": 7.9}, {"method": "PBE", "program": "our DFT code", "qualified_as": {"magnetic order": "undecided"}, "values": {"magnetic order": "ferromagnetic", "net spin moment": 6.0, "spin moment of Eu": 6.38}, "volume_above_measured_percent": 7.9, "vCPU_hours": 3.8, "longest_run": "Our DFT code, PBE single point (28 atoms, 48 k-points, spin-polarised, light settings): 1.9 min on 16 vCPUs (Intel Xeon)"}, {"method": "PBEsol", "program": "our DFT code", "qualified_as": {"magnetic order": "undecided"}, "values": {"magnetic order": "ferromagnetic", "net spin moment": 6.0, "spin moment of Eu": 6.35}, "volume_above_measured_percent": 0.1, "vCPU_hours": 2.9, "longest_run": "Our DFT code, PBEsol single point (28 atoms, 140 k-points, spin-polarised): 2.8 min on 16 vCPUs (Intel Xeon)"}, {"method": "PBEsol", "program": "VASP 6.6.1", "qualified_as": {"magnetic order": "undecided"}, "values": {"magnetic order": "ferromagnetic", "net spin moment": 6.0, "spin moment of Eu": 6.34}, "volume_above_measured_percent": -0.1}, {"method": "revPBE", "program": "our DFT code", "qualified_as": {"magnetic order": "undecided"}, "values": {"magnetic order": "ferromagnetic", "net spin moment": 6.0, "spin moment of Eu": 6.4}, "volume_above_measured_percent": 14.9, "vCPU_hours": 3.9, "longest_run": "Our DFT code, revPBE single point with band energies (14 atoms, 240 k-points, bands at 182 k-points, spin-polarised): 3.1 min on 16 vCPUs (Intel Xeon)"}, {"method": "RPBE", "program": "our DFT code", "qualified_as": {"magnetic order": "undecided"}, "values": {"magnetic order": "ferromagnetic", "net spin moment": 6.0, "spin moment of Eu": 6.41}, "volume_above_measured_percent": 16.5, "vCPU_hours": 3.8, "longest_run": "Our DFT code, RPBE relaxation (14 atoms, 120 k-points, spin-polarised, 7 steps): 2.2 min on 16 vCPUs (Intel Xeon)"}], "GGAs with dispersion forces": [{"method": "BEEF-vdW", "program": "VASP 6.6.1", "qualified_as": {"magnetic order": "undecided"}, "values": {"magnetic order": "ferromagnetic", "net spin moment": 6.0, "spin moment of Eu": 6.48}, "volume_above_measured_percent": 9.3}, {"method": "optB86b-vdW", "program": "VASP 6.6.1", "qualified_as": {"magnetic order": "undecided"}, "values": {"magnetic order": "ferromagnetic", "net spin moment": 6.0, "spin moment of Eu": 6.38}, "volume_above_measured_percent": 0.2}, {"method": "optB88-vdW", "program": "VASP 6.6.1", "qualified_as": {"magnetic order": "undecided"}, "values": {"magnetic order": "ferromagnetic", "net spin moment": 6.0, "spin moment of Eu": 6.39}, "volume_above_measured_percent": 1.7}, {"method": "PBE+D3", "program": "our DFT code", "qualified_as": {"magnetic order": "undecided"}, "values": {"magnetic order": "ferromagnetic", "net spin moment": 6.0, "spin moment of Eu": 6.36}, "volume_above_measured_percent": -0.8, "vCPU_hours": 3.3, "longest_run": "Our DFT code, PBE+D3 relaxation (14 atoms, 120 k-points, spin-polarised, 7 steps): 82 s on 16 vCPUs (Intel Xeon)"}, {"method": "rev-vdW-DF2", "program": "VASP 6.6.1", "qualified_as": {"magnetic order": "undecided"}, "values": {"magnetic order": "ferromagnetic", "net spin moment": 6.0, "spin moment of Eu": 6.38}, "volume_above_measured_percent": 0.8}, {"method": "revPBE+D3", "program": "our DFT code", "qualified_as": {"magnetic order": "undecided"}, "values": {"magnetic order": "ferromagnetic", "net spin moment": 6.01, "spin moment of Eu": 6.36}, "volume_above_measured_percent": -2.4, "vCPU_hours": 13, "longest_run": "Our DFT code, revPBE+D3 relaxation (56 atoms, 36 k-points, spin-polarised, 7 steps): 21 min on 16 vCPUs (Intel Xeon)"}, {"method": "rVV10", "program": "VASP 6.6.1", "qualified_as": {"magnetic order": "undecided"}, "values": {"magnetic order": "ferromagnetic", "net spin moment": 6.0, "spin moment of Eu": 6.35}, "volume_above_measured_percent": 2.6}, {"method": "vdW-DF-cx", "program": "VASP 6.6.1", "qualified_as": {"magnetic order": "undecided"}, "values": {"magnetic order": "ferromagnetic", "net spin moment": 6.0, "spin moment of Eu": 6.37}, "volume_above_measured_percent": -0.1}, {"method": "vdW-DF2", "program": "VASP 6.6.1", "qualified_as": {"magnetic order": "undecided"}, "values": {"magnetic order": "ferromagnetic", "net spin moment": 6.0, "spin moment of Eu": 6.42}, "volume_above_measured_percent": 10.6}, {"method": "vdW-DF3-opt2", "program": "VASP 6.6.1", "qualified_as": {"magnetic order": "undecided"}, "values": {"magnetic order": "ferromagnetic", "net spin moment": 6.01, "spin moment of Eu": 6.38}, "volume_above_measured_percent": -0.4}], "meta-GGAs": [{"method": "LAK", "program": "VASP 6.6.1", "qualified_as": {"magnetic order": "undecided"}, "values": {"magnetic order": "ferromagnetic", "net spin moment": 6.0, "spin moment of Eu": 6.39}, "volume_above_measured_percent": 5.3}, {"method": "r²SCAN", "program": "our DFT code", "qualified_as": {"magnetic order": "undecided"}, "values": {"magnetic order": "ferromagnetic", "net spin moment": 6.0, "spin moment of Eu": 6.35}, "volume_above_measured_percent": 4.9, "vCPU_hours": 2.9, "longest_run": "Our DFT code, r²SCAN single point with band energies (14 atoms, 240 k-points, bands at 193 k-points, spin-polarised): 86 s on 16 vCPUs (AMD EPYC)"}, {"method": "r²SCAN", "program": "VASP 6.6.1", "qualified_as": {"magnetic order": "undecided"}, "values": {"magnetic order": "ferromagnetic", "net spin moment": 6.0, "spin moment of Eu": 6.35}, "volume_above_measured_percent": 4.8}, {"method": "r²SCAN+D3", "program": "our DFT code", "qualified_as": {"magnetic order": "undecided"}, "values": {"magnetic order": "ferromagnetic", "net spin moment": 6.0, "spin moment of Eu": 6.34}, "volume_above_measured_percent": 1.1, "vCPU_hours": 3.5, "longest_run": "Our DFT code, r²SCAN+D3 single point with band energies (14 atoms, 240 k-points, bands at 29 k-points, spin-polarised): 2.1 min on 16 vCPUs (Intel Xeon)"}, {"method": "r²SCAN+D4", "program": "our DFT code", "qualified_as": {"magnetic order": "undecided"}, "values": {"magnetic order": "ferromagnetic", "net spin moment": 6.0, "spin moment of Eu": 6.35}, "volume_above_measured_percent": 2.5, "vCPU_hours": 3.6, "longest_run": "Our DFT code, r²SCAN+D4 relaxation (14 atoms, 120 k-points, spin-polarised, 6 steps): 3.6 min on 16 vCPUs (Intel Xeon)"}, {"method": "r²SCAN+rVV10", "program": "our DFT code", "qualified_as": {"magnetic order": "undecided"}, "values": {"magnetic order": "ferromagnetic", "net spin moment": 6.0, "spin moment of Eu": 6.34}, "volume_above_measured_percent": 1.4, "vCPU_hours": 4.6, "longest_run": "Our DFT code, r²SCAN+rVV10 relaxation (14 atoms, 120 k-points, spin-polarised, 6 steps): 3.7 min on 16 vCPUs (Intel Xeon)"}], "hybrid functionals": [{"method": "B3LYP", "program": "our DFT code", "qualified_as": {"magnetic order": "undecided"}, "values": {"magnetic order": "ferromagnetic", "net spin moment": 6.0, "spin moment of Eu": 6.24}, "volume_above_measured_percent": 11.6, "vCPU_hours": 167, "longest_run": "Our DFT code, B3LYP single point (28 atoms, 24 k-points, spin-polarised): 62 min on 32 vCPUs (Intel Xeon)"}, {"method": "HSE06", "program": "our DFT code", "qualified_as": {"magnetic order": "undecided"}, "values": {"magnetic order": "ferromagnetic", "net spin moment": 6.0, "spin moment of Eu": 6.15}, "volume_above_measured_percent": 5.2, "vCPU_hours": 170, "longest_run": "Our DFT code, HSE06 single point (28 atoms, 24 k-points, spin-polarised): 77 min on 32 vCPUs (Intel Xeon)"}, {"method": "HSE06+D3", "program": "our DFT code", "qualified_as": {"magnetic order": "undecided"}, "values": {"magnetic order": "ferromagnetic", "net spin moment": 6.0, "spin moment of Eu": 6.12}, "volume_above_measured_percent": -4.1, "vCPU_hours": 176, "longest_run": "Our DFT code, HSE06+D3 single point (28 atoms, 24 k-points, spin-polarised): 80 min on 32 vCPUs (Intel Xeon)"}, {"method": "HSEsol", "program": "our DFT code", "qualified_as": {"magnetic order": "undecided"}, "values": {"magnetic order": "ferromagnetic", "net spin moment": 6.0, "spin moment of Eu": 6.13}, "volume_above_measured_percent": 0.6, "vCPU_hours": 719, "longest_run": "Our DFT code, HSEsol relaxation (28 atoms, 24 k-points, spin-polarised, 7 steps): 4.2 h on 32 vCPUs (Intel Xeon)"}, {"method": "PBE0", "program": "our DFT code", "qualified_as": {"magnetic order": "undecided"}, "values": {"magnetic order": "ferromagnetic", "net spin moment": 6.0, "spin moment of Eu": 6.13}, "volume_above_measured_percent": 4.9, "vCPU_hours": 183, "longest_run": "Our DFT code, PBE0 single point (28 atoms, 24 k-points, spin-polarised): 85 min on 32 vCPUs (Intel Xeon)"}, {"method": "r²SCAN0", "program": "our DFT code", "qualified_as": {"magnetic order": "undecided"}, "values": {"magnetic order": "ferromagnetic", "net spin moment": 6.0, "spin moment of Eu": 6.11}, "volume_above_measured_percent": 2.9, "vCPU_hours": 184, "longest_run": "Our DFT code, r²SCAN0 single point (28 atoms, 24 k-points, spin-polarised): 71 min on 32 vCPUs (Intel Xeon)"}, {"method": "r²SCANh", "program": "our DFT code", "qualified_as": {"magnetic order": "undecided"}, "values": {"magnetic order": "ferromagnetic", "net spin moment": 6.0, "spin moment of Eu": 6.28}, "volume_above_measured_percent": 4.2, "vCPU_hours": 127, "longest_run": "Our DFT code, r²SCANh single point (28 atoms, 24 k-points, spin-polarised): 49 min on 32 vCPUs (Intel Xeon)"}]}, "without_a_value": [{"methods": ["r²SCAN in ABINIT"], "why": "It gave no result. It was stopped before it finished."}, {"methods": ["SCAN in VASP"], "why": "Our set-up doesn't run it."}, {"methods": ["revTPSS in VASP"], "why": "Our set-up doesn't run it."}, {"methods": ["MS2 in VASP"], "why": "Our set-up doesn't run it."}, {"methods": ["r²SCAN-L in VASP"], "why": "Our set-up doesn't run it."}, {"methods": ["OFR2 in VASP"], "why": "Our set-up doesn't run it."}, {"methods": ["linear response for U and V", "linear response for U and V in r²SCAN"], "why": "Our set-up doesn't run it: Linear response is set up here to give a U to the d shells of Sc to Cu, Y to Ag and Hf to Au, and this crystal has none of those."}]}